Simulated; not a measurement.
{"material": "amorphous SiO₂/largely crystalline HfO₂ with an oxide layer of 75% Hg and 25% Ta", "family": "dipole layers between amorphous silica and largely crystalline hafnia", "design": {"dopant": "Hg", "codopant": "Ta", "share": 25}, "added_cations_1e14_per_cm2": {"Hg": 5.44, "Ta": 1.81}, "method": "Learned potentials made this structure. NEP89 quenched the two films, and PET-MAD relaxed them, and then, with every mass set to 25 u, melted the middle of the stack at 5000 K, held it at 3200 K for 4.5 ps, cooled it to 1400 K in 9 ps and then to 100 K, and relaxed it. r²SCAN at 500 eV (PAW, Γ point, dipole correction) then relaxed it for up to 12 steps, towards 0.12 eV/Å. Atoms tagged 0 stayed where the potentials put them, and those tagged 2 moved as one body. The undoped stacks' and crystalline oxides' values were calculated beforehand in the DFT code, with the same PAW files. A threshold shift is the vacuum step of a blank, which is the same stack with a layer of HfO₂, less this stack's.", "check_against_measurements": "This method missed its check: for six elements, differences between mean shifts were 0.32 V off, where 0.25 was allowed and predicting no change gives 0.44. That supports a large change's direction, and not its size. The other quantities are unchecked. No measured shift was compared for Hg.", "limits": "There is no silicon channel, gate metal or fixed charge, and the layer was put at the interface by hand. The potentials have no explicit long-range electrostatics. PET-MAD's energies favour large dipoles more than r²SCAN's do, so it probably exaggerates differences between layers. The slab's free faces can set its gap. The melt's height is fixed by an assumed volume for each oxide, which the added thickness mostly repeats.", "note": "This is one small glass. Its step scatters from glass to glass by 0.6 to 1.2 V, depending on the layer, so only the mean of many is a prediction. A state's shares are as the DFT code divides it among the atoms, and another division would give other shares.", "zero_of_the_shifts": "The blank only adds HfO₂ to HfO₂, which should shift nothing, yet its vacuum step lies 0.26 ± 0.05 V from that of the stack with no layer, for an unknown cause. So the zero of these shifts is unsure by about that much, and those from the blank were mostly more negative than the measured ones.", "left_out_of_the_mean_because": "the gap was under 0.2 eV", "r2SCAN": {"vacuum_step_hafnia_less_silica_eV": -1.372, "slab_gap_eV": 0.018, "highest_filled_state_shares": {"Si": 0.04, "O": 0.95, "Hf": 0.0, "Hg": 0.01, "Ta": 0.0}, "lowest_empty_state_shares": {"Si": 0.02, "O": 0.79, "Hf": 0.01, "Hg": 0.17, "Ta": 0.01}, "threshold_shift_V": -0.411, "largest_force_left_eV_per_angstrom": 0.353, "dopants": {"Hg": {"effective_coordination_number": 2.27, "oxygen_bond_angstrom": 2.121, "share_of_its_oxygens_on_Si": 0.6, "share_of_its_oxygens_on_Hf": 0.67}, "Ta": {"effective_coordination_number": 4.07, "oxygen_bond_angstrom": 1.878, "share_of_its_oxygens_on_Si": 0.12, "share_of_its_oxygens_on_Hf": 0.5}}, "Si_O_Si_bridges": 41, "oxygens_on_one_Si": 14, "O_O_bonds": 0}, "structure_from_the_learned_potentials": {"cell_angstrom": [10.5, 10.5, 29.0], "elements": "Si Si Si O O Si O Si O O O O O Si O Si O Si O O O Si O O Si O O O O O Si Si Si O Si Si O Si O O O O Si O Si O O O O O Si Si O O O Si Si O O O Si O O Si O O O O O O O O O O Hf O Hf Hf Hf O O Hf O O O O O O Hf Hf O Hf Hf O O Hf Hf O O Hf Hf Hf O O O Hf O Hf O Hf Hf O O O O O Hf O O Hf O O O O O O O O O O Hf O O O O O Hf O O Hf O O O Hf Hg O Ta O Hg O O O O Hg O Hg O O O Hg Hg Ta O", "tags": "0111111110000101010111011111001000110011111001111100000000010000100101112111222211211221122121221212212121112212111211221111212112112221212222211111111111111111111", "positions_angstrom": [[6.223, 4.49, 6.378], [6.092, 3.997, 9.559], [8.893, 4.133, 10.951], [3.485, 3.138, 11.329], [1.335, 9.99, 11.144], [0.938, 5.799, 10.549], [0.931, 5.069, 9.094], [9.739, 7.938, 19.192], [10.008, 5.36, 11.24], [4.187, 0.811, 5.728], [7.568, 8.087, 5.829], [6.368, 3.982, 7.906], [7.666, 4.291, 5.63], [5.274, 6.423, 13.14], [9.73, 7.758, 7.31], [4.426, 1.818, 11.376], [4.166, 2.169, 7.922], [6.127, 0.077, 12.946], [9.373, 4.705, 7.565], [5.665, 1.551, 12.464], [3.182, 1.032, 12.452], [1.938, 0.059, 12.558], [4.89, 8.663, 6.183], [4.126, 5.09, 16.349], [6.312, 9.614, 15.908], [7.464, 4.603, 10.301], [5.261, 7.23, 11.723], [6.127, 9.25, 10.243], [3.679, 10.112, 8.021], [10.27, 10.38, 7.038], [6.874, 9.431, 8.817], [9.988, 9.17, 8.052], [6.169, 7.696, 6.638], [6.127, 0.39, 8.203], [4.855, 8.663, 11.09], [3.818, 4.702, 11.242], [9.416, 6.224, 5.281], [9.2, 7.764, 5.776], [9.637, 3.235, 9.801], [2.37, 5.439, 11.201], [4.619, 7.057, 14.495], [9.737, 3.805, 18.367], [1.737, 8.776, 10.139], [8.571, 9.499, 8.729], [10.389, 3.931, 8.577], [4.945, 9.572, 12.432], [8.768, 3.255, 12.274], [5.698, 2.568, 10.189], [0.936, 7.424, 10.598], [0.705, 0.792, 13.395], [9.216, 4.729, 5.934], [3.746, 9.859, 6.401], [6.428, 7.874, 8.262], [5.076, 3.48, 5.773], [2.205, 9.547, 5.861], [0.645, 10.102, 5.705], [0.906, 2.618, 6.035], [0.977, 9.071, 8.672], [0.717, 1.18, 5.233], [4.824, 4.994, 9.975], [3.995, 2.358, 6.302], [5.842, 6.102, 6.34], [2.51, 2.918, 5.91], [4.596, 0.791, 8.684], [4.154, 0.68, 10.218], [0.59, 2.769, 7.655], [10.373, 3.712, 5.359], [3.373, 8.531, 10.345], [10.183, 8.895, 5.01], [6.714, 6.046, 13.812], [7.639, 10.191, 12.536], [4.519, 5.05, 12.676], [9.71, 4.714, 22.168], [9.692, 0.912, 18.404], [6.131, 7.449, 19.811], [2.781, 0.978, 18.319], [0.961, 0.579, 22.461], [6.21, 8.487, 23.558], [2.706, 3.24, 23.56], [6.21, 9.961, 22.169], [5.721, 6.481, 18.01], [9.726, 2.294, 19.866], [6.209, 1.988, 21.975], [1.023, 0.801, 20.243], [4.372, 8.612, 20.131], [4.458, 1.944, 23.933], [0.96, 1.949, 23.933], [4.458, 0.867, 20.333], [8.054, 4.923, 18.6], [9.709, 3.242, 23.56], [2.711, 9.964, 22.175], [7.965, 10.218, 18.618], [6.206, 3.239, 23.56], [6.239, 3.918, 18.322], [0.96, 7.197, 23.934], [9.713, 8.491, 23.562], [4.412, 10.087, 18.704], [2.71, 1.991, 21.975], [6.175, 1.112, 18.358], [4.459, 0.577, 22.46], [4.457, 5.825, 22.454], [6.022, 6.056, 15.854], [6.213, 7.237, 21.971], [7.925, 5.711, 16.66], [7.955, 1.944, 23.932], [1.042, 10.281, 18.398], [8.334, 8.495, 19.811], [2.712, 2.286, 19.832], [7.96, 7.194, 23.927], [0.959, 5.83, 22.458], [6.194, 2.392, 19.884], [0.956, 4.391, 23.987], [7.985, 3.341, 20.074], [9.756, 6.39, 18.73], [0.968, 3.347, 20.134], [4.458, 4.385, 23.981], [0.972, 4.935, 18.756], [6.791, 8.091, 15.761], [9.716, 1.993, 21.977], [2.71, 8.489, 23.56], [4.491, 6.091, 20.301], [7.541, 10.47, 16.554], [0.929, 5.337, 16.669], [7.921, 0.816, 20.331], [7.958, 4.386, 23.983], [4.427, 3.415, 20.035], [9.712, 9.964, 22.174], [1.003, 0.286, 16.347], [4.789, 9.693, 16.579], [6.209, 4.711, 22.168], [2.593, 7.543, 19.861], [9.7, 8.88, 17.778], [4.461, 7.192, 23.927], [2.708, 7.24, 21.973], [9.72, 7.243, 21.974], [7.546, 5.982, 20.211], [7.958, 5.826, 22.456], [1.228, 6.014, 20.411], [2.706, 4.713, 22.172], [7.959, 0.575, 22.46], [4.462, 9.634, 23.985], [7.958, 9.636, 23.986], [0.962, 9.639, 23.99], [4.353, 4.932, 18.576], [0.557, 7.479, 14.014], [6.253, 9.098, 18.609], [2.335, 4.839, 15.65], [2.706, 6.252, 18.391], [9.117, 7.411, 16.019], [2.658, 9.007, 18.339], [6.32, 3.9, 15.36], [2.2, 9.164, 13.445], [6.004, 10.492, 14.563], [8.902, 8.965, 13.539], [9.423, 2.147, 15.39], [3.502, 9.271, 14.999], [1.991, 5.941, 14.24], [0.648, 8.552, 19.763], [1.841, 3.057, 15.176], [7.471, 3.663, 13.703], [6.949, 2.168, 16.352], [0.586, 1.601, 15.113], [2.633, 3.736, 18.256]]}, "structure_after_r2SCAN": {"cell_angstrom": [10.5, 10.5, 29.0], "elements": "Si Si Si O O Si O Si O O O O O Si O Si O Si O O O Si O O Si O O O O O Si Si Si O Si Si O Si O O O O Si O Si O O O O O Si Si O O O Si Si O O O Si O O Si O O O O O O O O O O Hf O Hf Hf Hf O O Hf O O O O O O Hf Hf O Hf Hf O O Hf Hf O O Hf Hf Hf O O O Hf O Hf O Hf Hf O O O O O Hf O O Hf O O O O O O O O O O Hf O O O O O Hf O O Hf O O O Hf Hg O Ta O Hg O O O O Hg O Hg O O O Hg Hg Ta O", "tags": "0111111110000101010111011111001000110011111001111100000000010000100101112111222211211221122121221212212121112212111211221111212112112221212222211111111111111111111", "positions_angstrom": [[6.223, 4.49, 6.378], [6.151, 4.003, 9.521], [8.893, 4.207, 10.965], [3.407, 3.043, 11.239], [1.182, 9.942, 11.13], [0.964, 5.786, 10.537], [0.958, 5.036, 9.101], [9.205, 8.301, 19.214], [10.025, 5.404, 11.243], [4.187, 0.811, 5.728], [7.568, 8.087, 5.829], [6.368, 3.982, 7.906], [7.666, 4.291, 5.63], [5.216, 6.343, 12.985], [9.73, 7.758, 7.31], [4.028, 1.608, 11.55], [4.166, 2.169, 7.922], [5.846, 0.053, 12.977], [9.373, 4.705, 7.565], [5.404, 1.529, 12.445], [2.872, 0.953, 12.518], [1.568, 0.023, 12.588], [4.89, 8.663, 6.183], [3.746, 5.299, 16.369], [5.859, 9.746, 15.924], [7.452, 4.672, 10.33], [5.224, 7.18, 11.598], [6.093, 9.258, 10.232], [3.679, 10.112, 8.021], [10.27, 10.38, 7.038], [6.874, 9.434, 8.808], [9.988, 9.17, 8.052], [6.169, 7.696, 6.638], [6.127, 0.39, 8.203], [4.799, 8.633, 11.014], [3.792, 4.593, 11.171], [9.416, 6.224, 5.281], [9.2, 7.764, 5.776], [9.616, 3.277, 9.833], [2.376, 5.387, 11.219], [4.499, 6.997, 14.284], [9.149, 4.17, 18.367], [1.695, 8.764, 10.122], [8.571, 9.499, 8.729], [10.389, 3.931, 8.577], [4.739, 9.525, 12.364], [8.753, 3.44, 12.369], [5.911, 2.502, 10.038], [0.955, 7.396, 10.589], [0.368, 0.912, 13.287], [9.216, 4.729, 5.934], [3.746, 9.859, 6.401], [6.428, 7.874, 8.262], [5.076, 3.48, 5.773], [2.205, 9.547, 5.861], [0.645, 10.102, 5.705], [0.906, 2.618, 6.035], [0.977, 9.071, 8.672], [0.717, 1.18, 5.233], [4.794, 4.87, 9.915], [3.995, 2.358, 6.302], [5.842, 6.102, 6.34], [2.51, 2.918, 5.91], [4.596, 0.791, 8.684], [4.086, 0.7, 10.212], [0.59, 2.769, 7.655], [10.373, 3.712, 5.359], [3.321, 8.537, 10.291], [10.183, 8.895, 5.01], [6.684, 6.091, 13.71], [7.378, 10.165, 12.725], [4.577, 4.918, 12.56], [9.127, 5.121, 22.113], [9.128, 1.277, 18.374], [5.573, 7.832, 19.8], [2.21, 1.336, 18.231], [0.378, 0.986, 22.406], [5.627, 8.895, 23.503], [2.123, 3.648, 23.506], [5.627, 10.368, 22.114], [5.299, 6.768, 17.987], [9.153, 2.671, 19.821], [5.626, 2.396, 21.921], [0.466, 1.182, 20.181], [3.785, 8.995, 20.077], [3.875, 2.351, 23.878], [0.376, 2.356, 23.879], [3.9, 1.253, 20.256], [7.454, 5.273, 18.642], [9.126, 3.65, 23.506], [2.128, 10.371, 22.12], [7.442, 10.546, 18.564], [5.623, 3.647, 23.505], [5.674, 4.247, 18.307], [0.376, 7.604, 23.879], [9.13, 8.899, 23.508], [3.83, 10.423, 18.654], [2.127, 2.399, 21.92], [5.554, 1.481, 18.222], [3.876, 0.984, 22.405], [3.874, 6.233, 22.399], [5.609, 6.236, 15.9], [5.63, 7.645, 21.916], [7.486, 5.847, 16.605], [7.372, 2.352, 23.877], [0.469, 10.644, 18.342], [7.804, 8.885, 19.792], [2.133, 2.621, 19.772], [7.377, 7.602, 23.872], [0.376, 6.238, 22.403], [5.614, 2.744, 19.845], [0.372, 4.798, 23.932], [7.396, 3.721, 20.066], [9.186, 6.767, 18.682], [0.442, 3.723, 20.036], [3.875, 4.793, 23.927], [0.367, 5.306, 18.705], [6.351, 8.226, 15.765], [9.132, 2.401, 21.922], [2.127, 8.897, 23.506], [3.919, 6.497, 20.234], [7.017, 10.673, 16.552], [0.318, 5.624, 16.608], [7.282, 1.216, 20.24], [7.375, 4.794, 23.928], [3.806, 3.789, 19.944], [9.129, 10.371, 22.119], [0.332, 0.612, 16.263], [4.312, 9.821, 16.585], [5.626, 5.118, 22.114], [2.034, 7.906, 19.793], [9.193, 9.218, 17.766], [3.878, 7.6, 23.872], [2.125, 7.648, 21.919], [9.137, 7.65, 21.92], [7.001, 6.387, 20.212], [7.375, 6.233, 22.401], [0.653, 6.404, 20.334], [2.123, 5.121, 22.117], [7.376, 0.983, 22.406], [3.878, 10.041, 23.93], [7.375, 10.043, 23.931], [0.379, 10.047, 23.936], [3.806, 5.306, 18.546], [0.155, 7.258, 13.993], [5.702, 9.474, 18.627], [1.866, 4.917, 15.896], [2.157, 6.605, 18.29], [8.815, 7.536, 16.21], [2.079, 9.357, 18.252], [5.923, 4.107, 15.2], [1.768, 9.198, 13.548], [5.487, 10.533, 14.55], [8.59, 8.818, 13.585], [8.84, 2.47, 15.058], [2.994, 9.436, 15.097], [1.73, 5.961, 14.384], [0.112, 8.933, 19.75], [1.315, 3.204, 15.238], [7.464, 3.933, 13.825], [5.951, 2.462, 16.391], [0.022, 1.829, 14.931], [2.043, 4.117, 18.002]]}, "run_times": ["melt and quench of 2 cells with the learned potential PET-MAD, 64 runs (163 atoms): 2,090 to 4,747 s each on 4 vCPUs (AMD EPYC, Intel Xeon).", "r²SCAN relaxation, 121 runs (163 atoms): 178 to 1,068 s each on 16 vCPUs (AMD EPYC, Intel Xeon).", "HSE06 single point, 3 runs (163 atoms): 569 to 988 s each on 16 vCPUs (AMD EPYC, Intel Xeon)."]}